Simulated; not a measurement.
{"formula": "CsMgTiF6", "space_group": "Imma", "property": "orbital make-up of the electronic states", "method": {"name": "r²SCAN+U (U = 1.4 eV on Ti), with Löwdin's projections of the states", "program": "our DFT code", "known_error": "In our tests on eleven compounds of Cr to Ni, VASP's U, which acts on other orbitals than our DFT code's, gave the d states 1 to 9 points more of the valence edge, in one made the lowest empty state another band's, and moved the d states' centre up by up to 0.4 eV and the anion's p down by up to 0.6 in the five where those were compared, while another choice of orbitals often changes a share by 10 to 60% of itself."}, "notes": ["Our DFT code projects the states on free atoms' orbitals, made orthogonal by Löwdin's method, and our own script averages over energy, so counts and shares are approximate.", "A shell's centre is the mean energy of the middle 80% of its filled states, over all its element's atoms, and its marks are the means around their 10% and 90% points. Its count includes its share of the bonds, so a formally empty shell has one too.", "What a shell has below the lowest energy that is counted, as in the 2s bands of N, O and F, is left out, so its count can be short.", "Energies are from the valence-band top, and states are counted down to −12 eV, or −17 for Cs 5p. A shell may have gaps between its marks, so its centre is a mean and needn't be a level. Weight in a distant band can pull a mark far out, and the centre too.", "The U lowers the filled states of the shell that it acts on and raises the empty ones, so these figures depend on its size.", "The shares of the highest filled and the lowest empty state are means over any states that are degenerate with them. Those within 0.3 eV can differ, since a flatter band nearby can outweigh that state.", "The rest of the states lies in shells that aren't named, such as most elements' outer s, or in no orbital, as between the atoms. Most metals' empty p shells aren't projected on, so their neighbours' counts and shares take in part of that weight.", "The empty d shell of Cs isn't projected on, so the other atoms' shares take in part of that weight.", "These states are calculated without spin–orbit coupling, which would split Cs 5p.", "The remaining notes are on the crystal's structure and ground state.", "In our tests on five chlorides and bromides, the gap in r²SCAN with a U was up to 1.5 eV too narrow. We have tested no fluoride, whose gap may be several eV too narrow.", "r²SCAN+U can choose the wrong magnetic order, or give one to a crystal that really has none.", "A U can give moments to a compound with one d electron that really has none, as it does the metal SrVO₃, and VO₂, whose ions really pair."], "caution": "The crystal's structure or ground state is in some doubt; see the notes after the results.", "values": {"filled_shells": {"Cs 5p": {"electrons_per_atom": 6.0, "centre_eV": -8.53, "lower_mark_eV": -8.7, "upper_mark_eV": -7.8}, "Ti 3d": {"electrons_per_atom": 1.9, "centre_eV": -3.63, "lower_mark_eV": -7.1, "upper_mark_eV": 0.0}, "F 2p": {"electrons_per_atom": 5.7, "centre_eV": -5.53, "lower_mark_eV": -7.0, "upper_mark_eV": -4.3}}, "shares_within_0.3_eV_of_the_valence_band_top_percent": {"Ti 3d": 85, "F 2p": 13, "the rest": 2}, "shares_within_0.3_eV_of_the_conduction_band_bottom_percent": {"Ti 3d": 89, "F 2p": 8, "the rest": 2}, "shares_of_the_highest_filled_state_percent": {"Ti 3d": 83, "F 2p": 15, "the rest": 2}, "shares_of_the_lowest_empty_state_percent": {"Ti 3d": 93, "F 2p": 6, "the rest": 1}, "other_spins_edge_below_the_valence_band_top_eV": 3.87, "other_spins_edge_above_the_conduction_band_bottom_eV": 0.63, "top_and_bottom_have_opposite_spins": false}, "structure": {"cell": {"a": 7.35, "b": 7.438, "c": 10.355}, "sites": [["Cs", "4e", 0, 0.25, 0.6085], ["Mg", "4c", 0.25, 0.25, 0.25], ["Ti", "4a", 0, 0, 0], ["F", "4e", 0, 0.25, 0.3101], ["F", "4e", 0, 0.25, 0.9231], ["F", "16j", 0.1962, 0.0589, 0.1201]], "relaxed_in": "r²SCAN+U (U = 1.4 eV on Ti)", "starting_structure": "a calculated one from the Alexandria database"}, "ground_state": {"method": "r²SCAN+U", "program": "our DFT code", "energy_above_hull_meV_per_atom": 0, "magnetic_order": "ferromagnetic", "kind_of_order_is_decided_in_this_method": false}, "notes_on_the_results": {"notes": ["The highest energy at which Cs 5p holds most of the states is −8.30 eV, and the next band begins 0.70 eV above that.", "The remaining notes are on the crystal's structure and ground state.", "The magnetic order is undecided, since the lowest states are too close to rank with confidence.", "The electrons with a U may settle in several states, and this is the lowest that a search found in this cell."]}, "run_times": {"this_property": ["Our DFT code, r²SCAN+U single point with density of states (18 atoms, 5×5×5 k-mesh, 10×10×10 k-mesh for the density of states, spin-polarised): 58 s on 16 vCPUs (Intel Xeon)."]}}